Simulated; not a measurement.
{"series": "Responses to fields and strains: HfO2 with n N on anion sites and n H on anion sites, in a cell of 32 formula units, stress-free", "what_changes": "the number n", "about": "These values are gathered from the members' own records, and the series may have further members that aren't given here. A pair of members is compared in the methods that have both. The methods disagree on it if two put it in opposite orders, each by more than any stated margin, and it's otherwise too close to tell if one is within that margin. Signs are counted likewise. A percentage is null where the mean size is within the margin. Agreement between methods doesn't show that they're right.", "quantities": [{"quantity": "the polar phase's mean static permittivity", "methods_and_checks": ["DFT, for one domain at 0 K, from structures that the learned potential PET-MAD proposed. Each functional has its own relaxations. Against measurements, the static permittivity of stress-free cells in r²SCAN+rVV10 had errors of −31 to +145% (8 values) in HfO2 and its alloys and −11 to +27% (6 values) in ZrO2 and its alloys."], "members": [{"member": "n = 0 (Hf32O64)", "r²SCAN+rVV10": 20.9, "r²SCAN": 21.6, "PBEsol": 22.3, "LDA": 21.1, "HSE06": 20.8}, {"member": "n = 1 (Hf32O62NH)", "r²SCAN+rVV10": 20.9, "r²SCAN": 21.6, "PBEsol": 22.2, "LDA": 21.1, "HSE06": 20.7}, {"member": "n = 2 (Hf32O60N2H2)", "r²SCAN+rVV10": 20.7, "r²SCAN": 21.3, "PBEsol": 22.0, "LDA": 20.9, "HSE06": 20.5}], "agreement": {"margin": 0.2, "all methods": {"on_each_member's_sign": {"agree": 3, "disagree": 0}, "on_each_pair's_order": {"agree": 0, "disagree": 0, "too_close_to_tell": 3}}, "r²SCAN against r²SCAN+rVV10": {"on_each_member's_sign": {"agree": 3, "disagree": 0}, "on_each_pair's_order": {"agree": 0, "disagree": 0, "too_close_to_tell": 3}, "mean_difference": 0.667, "mean_absolute_difference_as_percent_of_the_mean_size": 3.2, "mean_absolute_difference_in_changes_between_members_as_percent_of_their_mean_size": null}, "PBEsol against r²SCAN+rVV10": {"on_each_member's_sign": {"agree": 3, "disagree": 0}, "on_each_pair's_order": {"agree": 0, "disagree": 0, "too_close_to_tell": 3}, "mean_difference": 1.33, "mean_absolute_difference_as_percent_of_the_mean_size": 6.4, "mean_absolute_difference_in_changes_between_members_as_percent_of_their_mean_size": null}, "LDA against r²SCAN+rVV10": {"on_each_member's_sign": {"agree": 3, "disagree": 0}, "on_each_pair's_order": {"agree": 0, "disagree": 0, "too_close_to_tell": 3}, "mean_difference": 0.2, "mean_absolute_difference_as_percent_of_the_mean_size": 1.0, "mean_absolute_difference_in_changes_between_members_as_percent_of_their_mean_size": null}, "HSE06 against r²SCAN+rVV10": {"on_each_member's_sign": {"agree": 3, "disagree": 0}, "on_each_pair's_order": {"agree": 0, "disagree": 0, "too_close_to_tell": 3}, "mean_difference": -0.167, "mean_absolute_difference_as_percent_of_the_mean_size": 0.8, "mean_absolute_difference_in_changes_between_members_as_percent_of_their_mean_size": null}}}, {"quantity": "the polar phase's e33, in C/m²", "methods_and_checks": ["DFT, for one domain at 0 K, from structures that the learned potential PET-MAD proposed. Each functional has its own relaxations. Signs are for an axis along the polarisation, as counted from the fluorite structure. This quantity wasn't checked against measurements in HfO2 or ZrO2."], "members": [{"member": "n = 0 (Hf32O64)", "r²SCAN+rVV10": -1.4, "r²SCAN": -1.27, "PBEsol": -1.34, "LDA": -1.47, "HSE06": -1.3}, {"member": "n = 1 (Hf32O62NH)", "r²SCAN+rVV10": -1.21, "r²SCAN": -1.08, "PBEsol": -1.16, "LDA": -1.3, "HSE06": -1.11}, {"member": "n = 2 (Hf32O60N2H2)", "r²SCAN+rVV10": -1.08, "r²SCAN": -0.97, "PBEsol": -1.04, "LDA": -1.17, "HSE06": -0.99}], "agreement": {"margin": 0.015, "all methods": {"on_each_member's_sign": {"agree": 3, "disagree": 0}, "on_each_pair's_order": {"agree": 3, "disagree": 0}}, "r²SCAN against r²SCAN+rVV10": {"on_each_member's_sign": {"agree": 3, "disagree": 0}, "on_each_pair's_order": {"agree": 3, "disagree": 0}, "mean_difference": 0.123, "mean_absolute_difference_as_percent_of_the_mean_size": 10.0, "mean_absolute_difference_in_changes_between_members_as_percent_of_their_mean_size": 6.2}, "PBEsol against r²SCAN+rVV10": {"on_each_member's_sign": {"agree": 3, "disagree": 0}, "on_each_pair's_order": {"agree": 3, "disagree": 0}, "mean_difference": 0.05, "mean_absolute_difference_as_percent_of_the_mean_size": 4.1, "mean_absolute_difference_in_changes_between_members_as_percent_of_their_mean_size": 6.2}, "LDA against r²SCAN+rVV10": {"on_each_member's_sign": {"agree": 3, "disagree": 0}, "on_each_pair's_order": {"agree": 3, "disagree": 0}, "mean_difference": -0.0833, "mean_absolute_difference_as_percent_of_the_mean_size": 6.8, "mean_absolute_difference_in_changes_between_members_as_percent_of_their_mean_size": 6.3}, "HSE06 against r²SCAN+rVV10": {"on_each_member's_sign": {"agree": 3, "disagree": 0}, "on_each_pair's_order": {"agree": 3, "disagree": 0}, "mean_difference": 0.0967, "mean_absolute_difference_as_percent_of_the_mean_size": 7.9, "mean_absolute_difference_in_changes_between_members_as_percent_of_their_mean_size": 3.1}}}, {"quantity": "the polar phase's d33 with its plane clamped, in pm/V", "methods_and_checks": ["DFT, for one domain at 0 K, from structures that the learned potential PET-MAD proposed. Each functional has its own relaxations. Signs are for an axis along the polarisation, as counted from the fluorite structure. This quantity wasn't checked against measurements in HfO2 or ZrO2."], "members": [{"member": "n = 0 (Hf32O64)", "r²SCAN+rVV10": -3.42, "r²SCAN": -3.1, "PBEsol": -3.42, "LDA": -3.64, "HSE06": -3.11}, {"member": "n = 1 (Hf32O62NH)", "r²SCAN+rVV10": -2.94, "r²SCAN": -2.61, "PBEsol": -2.95, "LDA": -3.18, "HSE06": -2.64}, {"member": "n = 2 (Hf32O60N2H2)", "r²SCAN+rVV10": -2.6, "r²SCAN": -2.32, "PBEsol": -2.62, "LDA": -2.82, "HSE06": -2.35}], "agreement": {"margin": 0.05, "all methods": {"on_each_member's_sign": {"agree": 3, "disagree": 0}, "on_each_pair's_order": {"agree": 3, "disagree": 0}}, "r²SCAN against r²SCAN+rVV10": {"on_each_member's_sign": {"agree": 3, "disagree": 0}, "on_each_pair's_order": {"agree": 3, "disagree": 0}, "mean_difference": 0.31, "mean_absolute_difference_as_percent_of_the_mean_size": 10.4, "mean_absolute_difference_in_changes_between_members_as_percent_of_their_mean_size": 6.1}, "PBEsol against r²SCAN+rVV10": {"on_each_member's_sign": {"agree": 3, "disagree": 0}, "on_each_pair's_order": {"agree": 3, "disagree": 0}, "mean_difference": -0.01, "mean_absolute_difference_as_percent_of_the_mean_size": 0.3, "mean_absolute_difference_in_changes_between_members_as_percent_of_their_mean_size": 2.4}, "LDA against r²SCAN+rVV10": {"on_each_member's_sign": {"agree": 3, "disagree": 0}, "on_each_pair's_order": {"agree": 3, "disagree": 0}, "mean_difference": -0.227, "mean_absolute_difference_as_percent_of_the_mean_size": 7.6, "mean_absolute_difference_in_changes_between_members_as_percent_of_their_mean_size": 2.4}, "HSE06 against r²SCAN+rVV10": {"on_each_member's_sign": {"agree": 3, "disagree": 0}, "on_each_pair's_order": {"agree": 3, "disagree": 0}, "mean_difference": 0.287, "mean_absolute_difference_as_percent_of_the_mean_size": 9.6, "mean_absolute_difference_in_changes_between_members_as_percent_of_their_mean_size": 7.3}}}, {"quantity": "the tetragonal phase's mean static permittivity", "methods_and_checks": ["DFT, for one domain at 0 K, from structures that the learned potential PET-MAD proposed. Each functional has its own relaxations. Against measurements, the static permittivity of stress-free cells in r²SCAN+rVV10 had errors of −31 to +145% (8 values) in HfO2 and its alloys and −11 to +27% (6 values) in ZrO2 and its alloys."], "members": [{"member": "n = 0 (Hf32O64)", "r²SCAN+rVV10": 79.6, "r²SCAN": 122.1, "PBEsol": 85.4, "LDA": 56.2, "HSE06": 81.3}, {"member": "n = 1 (Hf32O62NH)", "r²SCAN+rVV10": 78.1, "r²SCAN": 114.7, "PBEsol": 83.7, "LDA": 55.2, "HSE06": 90.0}, {"member": "n = 2 (Hf32O60N2H2)", "note": "In r²SCAN and HSE06 the tetragonal cell has distorted with the cell's own period, and only 44 to 56% of the Hf and Zr that could have eight bonds keep them. That can halve its permittivity. The other methods are in a less distorted form. The tetragonal phase's ions don't respond linearly to fields of ±1 MV/cm in r²SCAN+rVV10, so its linear values may hold only for much smaller ones.", "r²SCAN+rVV10": 82.3, "r²SCAN": 44.0, "PBEsol": 82.3, "LDA": 54.0, "HSE06": 41.3}], "agreement": {"margin": 0.6, "all methods": {"on_each_member's_sign": {"agree": 3, "disagree": 0}, "on_each_pair's_order": {"agree": 0, "disagree": 3}}, "r²SCAN against r²SCAN+rVV10": {"on_each_member's_sign": {"agree": 3, "disagree": 0}, "on_each_pair's_order": {"agree": 1, "disagree": 2}, "mean_difference": 13.6, "mean_absolute_difference_as_percent_of_the_mean_size": 48.9, "mean_absolute_difference_in_changes_between_members_as_percent_of_their_mean_size": 1923.8}, "PBEsol against r²SCAN+rVV10": {"on_each_member's_sign": {"agree": 3, "disagree": 0}, "on_each_pair's_order": {"agree": 1, "disagree": 2}, "mean_difference": 3.8, "mean_absolute_difference_as_percent_of_the_mean_size": 4.8, "mean_absolute_difference_in_changes_between_members_as_percent_of_their_mean_size": 138.1}, "LDA against r²SCAN+rVV10": {"on_each_member's_sign": {"agree": 3, "disagree": 0}, "on_each_pair's_order": {"agree": 1, "disagree": 2}, "mean_difference": -24.9, "mean_absolute_difference_as_percent_of_the_mean_size": 31.1, "mean_absolute_difference_in_changes_between_members_as_percent_of_their_mean_size": 128.6}, "HSE06 against r²SCAN+rVV10": {"on_each_member's_sign": {"agree": 3, "disagree": 0}, "on_each_pair's_order": {"agree": 0, "disagree": 3}, "mean_difference": -9.13, "mean_absolute_difference_as_percent_of_the_mean_size": 22.8, "mean_absolute_difference_in_changes_between_members_as_percent_of_their_mean_size": 1259.5}}}, {"quantity": "the monoclinic phase's mean static permittivity", "methods_and_checks": ["DFT, for one domain at 0 K, from structures that the learned potential PET-MAD proposed. Each functional has its own relaxations. Against measurements, the static permittivity of stress-free cells in r²SCAN+rVV10 had errors of −31 to +145% (8 values) in HfO2 and its alloys and −11 to +27% (6 values) in ZrO2 and its alloys."], "members": [{"member": "n = 0 (Hf32O64)", "r²SCAN+rVV10": 17.3, "r²SCAN": 17.6, "PBEsol": 18.2, "LDA": 17.5, "HSE06": 17.0}, {"member": "n = 1 (Hf32O62NH)", "r²SCAN+rVV10": 17.2, "r²SCAN": 17.6, "PBEsol": 18.2, "LDA": 17.4, "HSE06": 16.9}, {"member": "n = 2 (Hf32O60N2H2)", "r²SCAN+rVV10": 17.1, "r²SCAN": 17.5, "PBEsol": 18.0, "LDA": 17.2, "HSE06": 16.8}], "agreement": {"margin": 0.2, "all methods": {"on_each_member's_sign": {"agree": 3, "disagree": 0}, "on_each_pair's_order": {"agree": 0, "disagree": 0, "too_close_to_tell": 3}}, "r²SCAN against r²SCAN+rVV10": {"on_each_member's_sign": {"agree": 3, "disagree": 0}, "on_each_pair's_order": {"agree": 0, "disagree": 0, "too_close_to_tell": 3}, "mean_difference": 0.367, "mean_absolute_difference_as_percent_of_the_mean_size": 2.1, "mean_absolute_difference_in_changes_between_members_as_percent_of_their_mean_size": null}, "PBEsol against r²SCAN+rVV10": {"on_each_member's_sign": {"agree": 3, "disagree": 0}, "on_each_pair's_order": {"agree": 0, "disagree": 0, "too_close_to_tell": 3}, "mean_difference": 0.933, "mean_absolute_difference_as_percent_of_the_mean_size": 5.4, "mean_absolute_difference_in_changes_between_members_as_percent_of_their_mean_size": null}, "LDA against r²SCAN+rVV10": {"on_each_member's_sign": {"agree": 3, "disagree": 0}, "on_each_pair's_order": {"agree": 0, "disagree": 0, "too_close_to_tell": 3}, "mean_difference": 0.167, "mean_absolute_difference_as_percent_of_the_mean_size": 1.0, "mean_absolute_difference_in_changes_between_members_as_percent_of_their_mean_size": null}, "HSE06 against r²SCAN+rVV10": {"on_each_member's_sign": {"agree": 3, "disagree": 0}, "on_each_pair's_order": {"agree": 0, "disagree": 0, "too_close_to_tell": 3}, "mean_difference": -0.3, "mean_absolute_difference_as_percent_of_the_mean_size": 1.7, "mean_absolute_difference_in_changes_between_members_as_percent_of_their_mean_size": null}}}]}